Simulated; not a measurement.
{"formula": "BaInIO6", "space_group": "P312", "property": "refractive index and optical absorption", "method": {"name": "r²SCAN by independent particles, moved to HSE06's gap, without excitons, local fields, phonons or spin–orbit coupling", "program": "dft", "known_error": "In our tests on 54 crystals with direct gaps over 1.2 eV, it missed the refractive index measured below the gap by 3% on average, while Abbe numbers were about a quarter too high, and absorption near the edge was often only half the measured."}, "notes": ["If p, d or f levels of I form a band edge, spin–orbit coupling mixes them, which can brighten a weak or forbidden transition, though not one that parity forbids.", "The remaining notes are on the crystal's structure and ground state.", "The gap in r²SCAN is typically 20 to 30% too narrow, by our tests."], "values": {"refractive_index_at_long_wavelengths": 1.79, "electronic_permittivity": 3.19, "refractive_index_at_589_nm": 1.81, "refractive_index_at_589_nm_by_polarisation": {"across c": 1.82, "along c": 1.79}, "birefringence_at_long_wavelengths": 0.026, "birefringence_at_589_nm": 0.028, "abbe_number": 42, "onset_of_direct_absorption_at_1_per_μm_eV": 4.89, "onset_above_band_gap_eV": 0.76, "onset_of_direct_absorption_at_10_per_μm_eV": 5.27, "direct_absorption_at_589_nm_per_μm": 0, "efficiency_of_an_ideal_solar_cell_0.5_μm_thick_by_direct_absorption_percent": 0.0}, "structure": {"cell": {"a": 5.441, "c": 5.679}, "sites": [["Ba", "1a", 0, 0, 0], ["In", "1d", "1/3", "2/3", 0.5], ["I", "1f", "2/3", "1/3", 0.5], ["O", "6l", 0.397, 0.0377, 0.6928]], "relaxed_in": "r²SCAN", "starting_structure": "a calculated one from the Alexandria database"}, "ground_state": {"method": "r²SCAN", "program": "dft", "energy_above_hull_meV_per_atom": 0, "magnetic_order": "none"}, "notes_on_the_results": {"notes": ["Every transition is moved up by 1.12 eV, which makes the least direct gap 4.16 eV, as in HSE06. The band gap in HSE06 is 4.12 eV, and without phonons nothing is absorbed between the two.", "The transition across r²SCAN's least direct gap, at Γ, is weak: its Kane energy 2|p|²/m is 0.02 eV, as a mean over polarisations (0.04 across c and 0.00 along c). That is summed over the 2 transitions within about 0.03 eV of the lowest. The first transition at that point whose mean Kane energy is 1 eV or more lies 0.85 eV higher.", "Direct absorption that is under 1 per μm, but can still matter in a thick piece, begins at the least direct gap of 4.16 eV.", "The polarisations' onsets lie close together: their spread, from where one reaches 1 per μm to where all do, is 0.08 eV.", "Up to 11 eV, the mean ε₂, smoothed by 0.1 eV, has peaks of 2.3 at 6.2 eV and 6.9 at 10.7 eV.", "The onsets share the error of HSE06's gap. In our tests on crystals other than halides to which it gave 4 to 6 eV, HSE06 missed 14 measured band gaps by 0.4 eV on average, nearly always too narrow, and 28 edges of absorption by as much, either way."]}, "run_times": {"this_property": ["HSE06 single point with band energies (9 atoms, 81 k-points, bands at 5 k-points): 15 s on 16 vCPUs (AMD EPYC).", "r²SCAN single point with independent-particle optics (9 atoms, 5×5×5 k-mesh, 74 bands, k·p interpolation between the k-points): 30 s on 4 vCPUs (AMD EPYC).", "r²SCAN single point with independent-particle optics (9 atoms, 5×5×5 k-mesh, 1 k-point for the optics, 21 empty bands): 11 s on 4 vCPUs (AMD EPYC).", "Together these used 6.7 vCPU-minutes."]}}